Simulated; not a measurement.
{"formula": "Cs2Zn3NpF12", "space_group": "R-3m", "property": "effective masses", "method": {"name": "r²SCAN without spin–orbit coupling or phonons, as the bare bands' conductivity masses, averaged over each edge's carriers at 300 K", "program": "The DFT code and BoltzTraP2 26.3.1"}, "notes": ["A carrier's mass is the harmonic mean over directions.", "The distance to the next band is the least at one k-point, among the states within 0.1 eV of the edge.", "A density-of-states mass is that of one band with both spins which would hold as many carriers.", "The moments are held in their order, which a real crystal may have lost at 300 K. Another order, even of nearly the same energy, can halve or double a heavy mass.", "Values are capped at 50 mₑ. A heavier mass is only rough, and the interpolation's noise can make it far too light.", "In reality an actinide's 5f bands are much changed by spin–orbit coupling and by correlation, which are left out, so the figures for any edge that is made of them are only a rough guide.", "Coordinates of k are in the reciprocal axes of the conventional cell.", "The remaining notes are on the crystal's structure and ground state.", "A partly filled 5f shell has several states in r²SCAN, and a calculation can end in one that is up to 0.1 eV per atom above the lowest, with another gap and another ranking of the magnetic orders.", "The ground state's moments on neptunium are the spins alone, without the orbital moments that spin–orbit coupling brings. The real moments on neptunium, and their order, may be quite different, or they may vanish.", "r²SCAN puts the filled 5f levels of neptunium too high and the empty ones too low, so the real gap may be much wider than r²SCAN's, as it was by 1.5 to 2 eV in our tests of three dioxides.", "r²SCAN can choose the wrong magnetic order, or give one to a crystal that really has none."], "caution": "Some of these results are doubtful; see the notes after them.", "values": {"electron_mass_mₑ": "over 50", "electron_masses_by_direction_mₑ": {"in the ab plane": "over 50", "along c": "over 50"}, "electron_density_of_states_mass_mₑ": 24, "effective_density_of_conduction_states_at_300_K_per_cm3": 3e+21, "conduction_bottom_at": "zone-boundary point k = (0.5, 0, 0.5)", "distance_to_the_next_conduction_band_of_its_spin_eV": 0.24, "distance_to_the_conduction_bottom_of_the_other_spin_eV": 0.77, "hole_mass_mₑ": "over 50", "hole_masses_by_direction_mₑ": {"in the ab plane": "over 50", "along c": "over 50"}, "hole_density_of_states_mass_mₑ": 20, "effective_density_of_valence_states_at_300_K_per_cm3": 2.2e+21, "valence_top_at": "zone-boundary point k = (0, 0.5, 1)", "distance_to_the_next_valence_band_of_its_spin_eV": 0.07, "distance_to_the_valence_top_of_the_other_spin_eV": 0.26}, "structure": {"cell": {"a": 7.475, "c": 19.408}, "sites": [["Cs", "6c", 0, 0, 0.4009], ["Zn", "9d", 0.5, 0, 0.5], ["Np", "3a", 0, 0, 0], ["F", "18h", 0.1298, 0.8702, 0.1731], ["F", "18h", 0.145, 0.855, 0.9433]], "relaxed_in": "r²SCAN", "starting_structure": "a calculated one from the Alexandria database"}, "ground_state": {"method": "r²SCAN", "program": "dft", "energy_above_hull_meV_per_atom": 38, "magnetic_order": "ferromagnetic", "kind_of_order_is_decided_in_this_method": false}, "notes_on_the_results": {"notes": ["The conduction band comes within 0.02 eV of its bottom at the zone-boundary point k = (0, 0.5, 1) too.", "Electrons, whose edge lies at the zone-boundary point k = (0.5, 0, 0.5): 5900 mₑ in the ab plane and 71000 along c, with a harmonic mean of 8500. Their band comes within 0.02 eV of that edge at the zone-boundary point k = (0, 0.5, 1), where the gap counts as direct. Their density-of-states mass, that of one band with both spins which would hold as many carriers as all their valleys do, is 24.4 mₑ. At the edge's own wavevector, the next band of its spin lies 0.24 eV higher. Among the states within 0.1 eV of the edge, that vertical distance is no smaller. The other spin's edge lies about 0.77 eV higher.", "Holes, whose edge lies at the zone-boundary point k = (0, 0.5, 1): 140 mₑ in the ab plane and 280 along c, with a harmonic mean of 170. Their density-of-states mass, that of one band with both spins which would hold as many carriers as all their valleys do, is 19.5 mₑ. At the edge's own wavevector, the next band of its spin lies 0.09 eV lower. Among the states within 0.1 eV of the edge, that vertical distance falls to about 0.07 eV. The other spin's edge lies about 0.26 eV lower.", "HSE06 puts the conduction bottom at Γ, so the electrons' masses may differ from these.", "HSE06 puts the valence top at Γ, so the holes' masses may differ from these.", "The gap of these bands, 1.68 eV, is well under HSE06's, 4.10, so their edges may be other states than the real ones, or have other shapes.", "The remaining notes are on the crystal's structure and ground state.", "The magnetic order is undecided, since the lowest states are too close to rank with confidence. The spins lie 7.5 Å or more apart and hardly couple, so they would be paramagnetic at all but the lowest temperatures."], "on_the_method": {"known_error": "We have no test on magnets or on bands as narrow as its electrons' and holes', whose masses depend strongly on the functional, and whose real carriers often hop as small polarons."}}, "run_times": {"this_property": ["r²SCAN single point with band energies, 5 runs (18 atoms, 128 k-points, spin-polarised): from 22 s (bands at 32 k-points) to 83 s (bands at 320 k-points) on 16 vCPUs (Intel Xeon), summing to 3.7 min.", "BoltzTraP2, band interpolation and Boltzmann transport (18 atoms, 8 bands, 84 irreducible k-points): 4 s on 4 vCPUs (Intel Xeon).", "Together these used 60 vCPU-minutes."]}}